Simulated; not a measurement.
{"formula": "Cs2KCmF6", "space_group": "P-1", "property": "electric field gradients and quadrupole couplings", "method": {"name": "r²SCAN", "program": "dft", "known_error": "In our tests on 74 crystals, none a known magnet or with a U, 83 quadrupole couplings lay typically 10% from the measured ones, but small ones can be far off, and in four salts with nearly degenerate d orbitals Fe's Mössbauer splittings were mostly 1.6 to 3 times too large."}, "notes": ["The gradients are for atoms at rest. Vzz is the tensor's principal value of largest size. A coupling is the size of eQVzz/h, for the isotope's tabulated quadrupole moment Q (Stone, IAEA, INDC(NDS)-0833, 2021). A site's number counts its element's sites in the structure's order.", "Spin–orbit coupling is left out, which can move the gradients at and beside Cm. In our tests it moved some heavy elements' by next to nothing, and Bi's in Bi₂Se₃ by over half.", "The gradients are those of the magnetic state, whose order, uneven filling of the orbitals or slight distortion can give a site a gradient or an asymmetry that the structure's symmetry forbids. Where it makes a site's atoms differ, the largest is given. An NQR line leaves out the hyperfine field of that order, which would split it.", "The remaining notes are on the crystal's structure and ground state.", "Nearly all the compounds of Cm from which the hull is built are copies of like elements' compounds, so a missing competing phase is likelier than usual.", "The gap of a halide in r²SCAN is typically 25 to 35% too narrow, by our tests.", "With spin–orbit coupling a gap in r²SCAN is usually too narrow, so it needn't be nearer the real one than the gap without.", "r²SCAN can choose the wrong magnetic order, or give one to a crystal that really has none."], "caution": "The crystal's structure or ground state is in some doubt; see the notes after the results.", "structure": {"cell": {"a": 6.719, "b": 6.72, "c": 6.791, "alpha": 60.52, "beta": 60.4, "gamma": 89.99}, "sites": [["Cs", "2i", 0.2483, 0.7483, 0.5001], ["K", "1a", 0, 0, 0], ["Cm", "1e", 0.5, 0.5, 0], ["F", "2i", 0.2144, 0.3219, 0.9979], ["F", "2i", 0.2596, 0.2736, 0.4671], ["F", "2i", 0.326, 0.7917, 0.9898]], "relaxed_in": "r²SCAN", "starting_structure": "a guess, made by putting other elements into another crystal's structure, with its cell estimated from like compounds, by learned potentials and a fit to DFT's volumes"}, "values": {"sites": {"Cs": {"Vzz_1e21_V_per_m2": -6.04, "asymmetry": 0.01, "isotope": "133Cs", "quadrupole_coupling_size_MHz": 0.501, "highest_NQR_line_MHz": 0.107}, "K": {"Vzz_1e21_V_per_m2": 0.21, "asymmetry": 0.25, "Vzz_axis": "at 68° to its shortest bond (to F)", "isotope": "39K", "quadrupole_coupling_size_MHz": 0.301, "highest_NQR_line_MHz": 0.152}, "Cm": {"Vzz_1e21_V_per_m2": null}, "F1": {"Vzz_1e21_V_per_m2": 0.65, "asymmetry": 0.63}, "F2": {"Vzz_1e21_V_per_m2": 0.32, "asymmetry": 0.02}, "F3": {"Vzz_1e21_V_per_m2": 0.65, "asymmetry": 0.65}}}, "ground_state": {"method": "r²SCAN", "program": "dft", "energy_above_hull_meV_per_atom": 9, "magnetic_order": "ferromagnetic", "kind_of_order_is_decided_in_this_method": false}, "notes_on_the_results": {"notes": ["In 10²¹ V/m², Vzz comes out as +2.1 (asymmetry 0.21) at Cm. That isn't given as a value, since the f shell may be partly filled, and this calculation can't be relied on for which of its orbitals are filled.", "The remaining notes are on the crystal's structure and ground state.", "The magnetic order is undecided, since the lowest states are too close to rank with confidence.", "The gap depends on the order: in r²SCAN and on the same k-points, another state, with opposed spins and no net moment, has a gap that is 0.07 eV wider."]}, "run_times": {"this_property": ["r²SCAN single point with electric field gradients (10 atoms, 192 k-points, spin-polarised): 38 s on 16 vCPUs (Intel Xeon)."]}}